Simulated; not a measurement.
{"formula": "RaGdCuO2(BO3)", "space_group": "P4bm", "property": "altermagnetism and spin splitting", "method": {"name": "r²SCAN+U (U = 3 eV on Cu)", "program": "dft", "known_error": "Its classing of a given order agreed with a second analysis for all 137 antiferromagnets in our tests, and r²SCAN overstated the largest splitting by 40% in the one metal that we set against photoemission (Yang et al., arXiv:2405.12575)."}, "notes": ["These values belong to the calculated collinear order, which may well not be the real one, and another order would have others.", "The remaining notes are on the crystal's structure and ground state.", "Nearly all the compounds of Ra from which the hull is built are copies of like elements' compounds, so a missing competing phase is likelier than usual.", "In our tests on ten oxides and oxychlorides of divalent Cu, the gap in r²SCAN with a U missed measured ones by 0.4 eV on average, and was from 1.0 too narrow to 0.4 too wide.", "r²SCAN+U can choose the wrong magnetic order, or give one to a crystal that really has none."], "caution": "The crystal's structure or ground state is in some doubt; see the notes after the results.", "structure": {"cell": {"a": 5.514, "c": 7.594}, "sites": [["Ra", "2a", 0, 0, 0], ["Gd", "2a", 0, 0, 0.4944], ["Cu", "2b", 0.5, 0, 0.2861], ["B", "2b", 0.5, 0, 0.7473], ["O", "2b", 0.5, 0, 0.9296], ["O", "4c", 0.1554, 0.6554, 0.6596], ["O", "4c", 0.2531, 0.7531, 0.2993]], "relaxed_in": "r²SCAN+U (U = 3 eV on Cu)", "starting_structure": "a guess, made by putting other elements into another crystal's structure, with its cell estimated from like compounds, by learned potentials and a fit to DFT's volumes"}, "values": {"is_altermagnet": true, "largest_spin_moment_within_a_sphere_μB": 6.9, "wave_type": "d", "mean_splitting_in_the_top_1_eV_of_filled_states_eV": 0.016, "mean_splitting_in_the_bottom_1_eV_of_empty_states_eV": 0.011, "largest_splitting_in_those_filled_states_eV": 0.115, "is_clearly_below_other_sorts_of_order": false, "best_other_order_less_best_altermagnet_meV_per_magnetic_atom": 0.0}, "ground_state": {"method": "r²SCAN+U", "program": "dft", "energy_above_hull_meV_per_atom": 0, "magnetic_order": "antiferromagnetic", "kind_of_order_is_decided_in_this_method": false}, "notes_on_the_results": {"notes": ["In the calculated order, Cu spins are opposed in all of the Cu–Cu pairs at 3.90 Å and in none at 5.51 Å. In the calculated order, Gd spins are opposed in all of the Gd–Gd pairs at 3.90 Å and in none at 5.51 Å. The real crystal's pattern can be another.", "It is an altermagnet, of d-wave type. No translation or inversion takes one spin's atoms to the other's, but a glide reflection does. So the two spins' bands are split, with a sign that changes across two surfaces through Γ. Of the orders that were searched, the best that isn't an altermagnet lies within 0.5 meV per Gd or Cu atom of it, which is too close to rank. An order that alternates from cell to cell is no altermagnet. For each of the 7 distinct ways to double the cell, the one that is most like this order was also run, with no atom moved from this order's own relaxed structure. The lowest of those, which alternates across the (001) planes, lies within 0.5 meV per Gd or Cu atom of it, which is too close to rank. The energy that is given for the best other order counts the lowest of the doubled cells too.", "The splittings leave out spin–orbit coupling, and are between each band and the same band of the other spin at its k-point. A mean splitting is over a mesh of 1,009 k-points that is skewed to keep off the planes where symmetry allows no splitting. The largest splitting found in the top 1 eV of the filled states is 0.11 eV, between −0.94 and −0.83 eV from the valence top, at a point near k = (0.31, 0.3, 0.02). Bands are paired in order of energy, which understates a splitting where they cross. Here k is in the reciprocal axes of the conventional cell.", "The remaining notes are on the crystal's structure and ground state.", "The magnetic order is undecided, since the lowest states are too close to rank with confidence."]}, "run_times": {"this_property": ["r²SCAN+U single point with band energies, 2 runs (18 atoms, 245 k-points, bands at 252 k-points, spin-polarised): 2.8 to 3.9 min each on 16 vCPUs (Intel Xeon).", "r²SCAN+U single point, 8 runs (spin-polarised): from 48 s to 2.9 min (both of those: 36 atoms, 64 k-points) on 16 vCPUs, summing to 14 min.", "Together these used 5.6 vCPU-hours."]}}